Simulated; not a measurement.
{"formula": "CaGe2O5", "space_group": "P-1", "property": "relaxed structure and formation energy", "method": {"name": "r²SCAN", "program": "dft", "known_error": "On oxides and halides in our tests, it missed measured formation enthalpies by 0.07 eV per atom and volumes by 1% on average. Its competing phases and elements may have used one too. Put on one zero, their energies agreed within 0.13 meV per atom in nine of ten, but about one magnetic run in fifty ended in another state."}, "notes": ["A learned potential took the relaxation's first steps, and DFT finished it. No distortion of lower symmetry was looked for, except any that an order of spins or orbitals brings, so the crystal may be unstable against one.", "The hull is built from a list of measured and predicted phases of these elements, in the same method. Most of those were relaxed by a learned potential and then loosely by DFT, which in a few left the potential's cell as it was.", "A label such as Ge1 counts that element's sites, in the structure's order.", "The formation energy is relative to fcc Ca, diamond Ge and O₂ molecules.", "The gap in r²SCAN is typically 20 to 30% too narrow, by our tests."], "structure": {"cell": {"a": 5.424, "b": 5.536, "c": 6.882, "alpha": 105.19, "beta": 101.96, "gamma": 106.73}, "sites": [["Ca", "2i", 0.3387, 0.6807, 0.2308], ["Ge", "1a", 0, 0, 0], ["Ge", "1b", 0, 0, 0.5], ["Ge", "2i", 0.3113, 0.6807, 0.7421], ["O", "2i", 0.068, 0.9299, 0.2459], ["O", "2i", 0.0787, 0.6851, 0.8849], ["O", "2i", 0.2597, 0.3571, 0.5812], ["O", "2i", 0.3, 0.8867, 0.589], ["O", "2i", 0.3777, 0.2346, 0.0656]], "relaxed_in": "r²SCAN", "before_relaxation": {"source": "a measured one from the Crystallography Open Database", "space_group": "P-1", "cell": {"a": 5.431, "b": 5.527, "c": 6.875, "alpha": 104.85, "beta": 102.11, "gamma": 106.85}, "sites": [["Ca", "2i", 0.3399, 0.6787, 0.2336], ["Ge", "1a", 0, 0, 0], ["Ge", "1b", 0, 0, 0.5], ["Ge", "2i", 0.311, 0.682, 0.7437], ["O", "2i", 0.073, 0.931, 0.249], ["O", "2i", 0.079, 0.687, 0.885], ["O", "2i", 0.256, 0.362, 0.579], ["O", "2i", 0.301, 0.889, 0.594], ["O", "2i", 0.382, 0.232, 0.066]]}}, "values": {"formation_energy_eV_per_atom": -2.283, "energy_above_hull_meV_per_atom": 0, "cohesive_energy_eV_per_atom": 5.29, "band_gap_eV": 3.47, "gap_is_direct": false, "least_direct_gap_eV": 3.49, "density_g_per_cm3": 4.85, "volume_Å3_per_atom": 11.36, "magnetic_order": "none", "dimensions_of_bonding": 3, "is_polar": false, "nearest_neighbours_Å": {"Ge–O": 1.75, "Ca–O": 2.29}, "neighbours": {"Ca": "8 O (7 at 2.29 to 2.52 and 1 at 2.85 Å) [1 more O at 3.38 Å]", "Ge1 and Ge2": "6 O at 1.82 to 1.97 Å [GeO₆ octahedron, angles 85 to 95°]", "Ge3": "4 O (3 at 1.75 and 1 at 1.76 Å) [GeO₄ tetrahedron, angles 102 to 117°]", "O1 and O3": "2 Ge at 1.75 to 1.92 Å (137 to 141° apart) and 1 Ca at 2.29 to 2.39 Å", "O2 and O4": "2 Ge at 1.75 to 1.95 Å (123 to 126° apart) and 2 Ca at 2.37 to 2.51 Å", "O5": "2 Ge at 1.76 and 1.97 Å (137° apart) and 2 Ca at 2.52 and 2.85 Å"}, "shortest_distances_of_other_pairs_Å": {"Ca–Ge": 3.14, "Ge–Ge": 3.23, "Ca–Ca": 3.9}, "lowest_mixture_of_other_formulas": [{"formula": "Ca2Ge7O16", "space_group": "P-4b2", "share_of_atoms": 0.625, "formation_energy_eV_per_atom": -2.115, "structure_is_from": "the Materials Project"}, {"formula": "CaGeO3", "space_group": "I4_1/a", "share_of_atoms": 0.375, "formation_energy_eV_per_atom": -2.536, "structure_is_from": "the Materials Project"}], "energy_above_that_mixture_meV_per_atom": -11}, "measured": ["Measured at an unlisted temperature: a = 5.431 Å, b = 5.527 Å, c = 6.875 Å, α = 104.85°, β = 102.11° and γ = 106.85° (Aust et al., Zeitschrift für Kristallographie 144, 82, 1976; COD 8103645). The relaxed volume is 0.1% larger. In the measured cell, the relaxed fractional coordinates put every atom within 0.05 Å of its measured place.", "Measured on CaGe2O5 (phase not stated): density 4.86 g/cm³.", "Measured: volume 11.35 Å³/atom (diffraction)."], "notes_on_the_results": {"notes": ["Through its 8 O, Ca shares edges with 3 Ca and 6 Ge, and corners with 4 Ge. Through its 6 O, Ge1 shares edges with 4 Ca, and corners with 2 Ca and 6 Ge (Ge–O–Ge 123 to 141°). Through its 6 O, Ge2 shares edges with 4 Ca, and corners with 6 Ge (Ge–O–Ge 126 to 141°). Through its 4 O, Ge3 shares edges with 2 Ca, and corners with 3 Ca and 4 Ge (Ge–O–Ge 123 to 137°).", "Another structure of this formula, one from the Materials Project in space group Pbam, lies 2 meV per atom below the crystal, which counts as a tie, and its volume is about 4% smaller.", "The relaxed crystal is itself among the listed phases, one from the Materials Project, and the Materials Project or the COD lists a sample in its space group.", "No moments survive from a start with parallel spins.", "The band gap is indirect, from a point near k = (0.15, 0.16, −0.19) to Γ. The least direct gap lies at Γ. Here k is in the reciprocal axes of the conventional cell."]}, "run_times": {"relaxation_and_ground_state": ["r²SCAN single point, 2 runs (16 atoms): 10 s (245 k-points) and 13 s (60 k-points, spin-polarised) on 16 vCPUs (AMD EPYC).", "r²SCAN relaxation (16 atoms, 60 k-points, 5 steps): 8 s on 16 vCPUs (AMD EPYC).", "r²SCAN single point with band energies (16 atoms, 60 k-points, bands at 203 k-points): 8 s on 16 vCPUs (AMD EPYC).", "r²SCAN single point with band energies (16 atoms, 60 k-points, bands at 23 k-points): 10 s on 4 vCPUs (AMD EPYC).", "Together these used 11 vCPU-minutes."]}}